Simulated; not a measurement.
{"formula": "Sc2Fe3Pt", "space_group": "P6_3/mmc", "property": "orbital make-up of the electronic states", "method": {"name": "r²SCAN, with Löwdin's projections of the states", "program": "our DFT code", "known_error": "In our tests on 61 crystals, our DFT code and VASP agreed within 0.05 eV on a centre and 1 point on a share nine times in ten, but another choice of orbitals often changes a share by 10 to 60% of itself, and typically moves a centre by 0.1 eV, or by 0.3 for an early metal's d and 0.7 for a metal's p."}, "notes": ["Our DFT code projects the states on free atoms' orbitals, made orthogonal by Löwdin's method, and our own script averages over energy, so counts and shares are approximate.", "A shell's centre is the mean energy of the middle 80% of its filled states, over all its element's atoms, and its marks are the means around their 10% and 90% points. Its count includes its share of the bonds, so a formally empty shell has one too.", "Energies are from the Fermi level, and states are counted down to −12 eV, or −17 for Sc 3d. A shell may have gaps between its marks, so its centre is a mean and needn't be a level. Weight in a distant band can pull a mark far out, and the centre too.", "Densities of states are of both spins, and are converged to about 5%, except beside narrow peaks and in dips. Those at the Fermi level are averaged over about 0.1 eV, so beside a steep edge they take in its tail.", "The rest of the states lies in shells that aren't named, such as most elements' outer s, or in no orbital, as between the atoms. Most metals' empty p shells aren't projected on, so their neighbours' counts and shares take in part of that weight.", "The d shell of Sc is wide enough to take in part of the neighbours' states, so its weight in the filled states and at the Fermi level can be too high.", "These states are calculated without spin–orbit coupling, which would split Pt 5d.", "The remaining notes are on the crystal's structure and ground state.", "r²SCAN puts the magnetic metals Cr, Fe and Co too low in energy beside many of their compounds, so one that has been made can seem unstable, most of all where that element is among its competing phases.", "r²SCAN can give a metal moments that are too large, or that the real one lacks, and can choose the wrong order."], "structure": {"cell": {"a": 5.004, "c": 8.543}, "sites": [["Sc", "4f", "1/3", "2/3", 0.0631], ["Fe", "6h", 0.8278, 0.6556, 0.25], ["Pt", "2a", 0, 0, 0]], "relaxed_in": "r²SCAN", "starting_structure": "a calculated one from the Alexandria database"}, "values": {"filled_shells": {"Sc 3d": {"electrons_per_atom": 1.9, "centre_eV": -2.04, "lower_mark_eV": -4.8, "upper_mark_eV": -0.5}, "Fe 3d": {"electrons_per_atom": 6.7, "centre_eV": -2.66, "lower_mark_eV": -4.6, "upper_mark_eV": -0.9}, "Pt 5d": {"electrons_per_atom": 9.0, "centre_eV": -4.29, "lower_mark_eV": -5.3, "upper_mark_eV": -2.2}}, "states_at_the_fermi_level_per_eV_per_atom": 0.61, "mean_states_per_eV_per_atom_in_ranges_from_the_fermi_level": {"−1.5 to 0 eV": 0.93, "−0.3 to 0 eV": 0.53, "0 to 0.3 eV": 0.83, "0 to 1.5 eV": 0.88}, "shares_at_the_fermi_level_percent": {"Fe 3d": 52, "Sc 3d": 24, "Pt 5d": 7, "the rest": 17}, "states_at_the_fermi_level_per_eV_per_atom_of_its_element": {"Sc 3d": 0.44, "Fe 3d": 0.63, "Pt 5d": 0.26}}, "ground_state": {"method": "r²SCAN", "program": "our DFT code", "energy_above_hull_meV_per_atom": 47, "magnetic_order": "ferrimagnetic"}, "notes_on_the_results": {"notes": ["Within 1.5 eV of the Fermi level the density of states, per eV and atom and averaged over about 0.1 eV, is highest (1.66) at −0.95 eV. Within 1.5 eV of the Fermi level it is lowest (0.39) at −0.45 eV."]}, "run_times": {"this_property": ["Our DFT code, r²SCAN single point with density of states (12 atoms, 256 k-points, 1,800-point k-mesh for the density of states, spin-polarised): 48 s on 16 vCPUs (Intel Xeon)."]}}